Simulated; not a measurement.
{"formula": "InO(OH)", "space_group": "Pmn2_1", "property": "relaxed structure and formation energy", "method": {"name": "r²SCAN", "program": "dft", "known_error": "On oxides and halides in our tests, it missed measured formation enthalpies by 0.07 eV per atom and volumes by 1% on average. Its competing phases and elements may have used any of our builds. Put on one zero, their energies agreed within 0.13 meV per atom in nine of ten, but about one magnetic run in fifty ended in another state."}, "notes": ["A learned potential took the relaxation's first steps, and DFT finished it. No distortion of lower symmetry was looked for, except any that an order of spins or orbitals brings, so the crystal may be unstable against one.", "The hull is built from a list of measured and predicted phases of these elements, in the same method. Most of those were relaxed by a learned potential and then loosely by DFT, which in a few left the potential's cell as it was.", "The formation energy leaves out zero-point energy, which matters with so much hydrogen.", "A label such as O1 counts that element's sites, in the structure's order.", "The formation energy is relative to tetragonal In, O₂ molecules and H₂ molecules.", "The gap in r²SCAN is typically 20 to 30% too narrow, by our tests."], "values": {"formation_energy_eV_per_atom": -1.575, "energy_above_hull_meV_per_atom": 0, "cohesive_energy_eV_per_atom": 4.18, "band_gap_eV": 2.55, "gap_is_direct": true, "least_direct_gap_eV": 2.55, "density_g_per_cm3": 6.12, "volume_Å3_per_atom": 10.03, "magnetic_order": "none", "dimensions_of_bonding": 3, "is_polar": true, "nearest_neighbours_Å": {"O–H": 1.02, "In–O": 2.13}, "neighbours": {"In": "6 O (3 at 2.13, 2 at 2.24 and 1 at 2.26 Å) [InO₆ octahedron, angles 82 to 101°]", "O1": "1 H at 1.56 Å (bonded to another atom) and 3 In at 2.13 Å", "O2": "1 H at 1.02 Å and 3 In (2 at 2.24 and 1 at 2.26 Å)", "H": "1 O at 1.02 Å, facing 1 O at 1.56 Å (O–H···O 176°)"}, "shortest_distances_of_other_pairs_Å": {"In–In": 3.29}, "lowest_mixture_of_other_formulas": [{"formula": "In(OH)3", "space_group": "R-3", "share_of_atoms": 0.583, "formation_energy_eV_per_atom": -1.374, "structure_is_from": "the Materials Project"}, {"formula": "In2O3", "space_group": "Ia-3", "share_of_atoms": 0.417, "formation_energy_eV_per_atom": -1.851, "structure_is_from": "the Materials Project"}], "energy_above_that_mixture_meV_per_atom": -3}, "measured": ["Measured at an unlisted temperature: a = 3.270 Å, b = 4.560 Å and c = 5.260 Å (Acta Chemica Scandinavica 24, 1662, 1970; COD 1527723). The relaxed volume is 2.4% larger. In the measured cell, the relaxed fractional coordinates put every atom within 0.09 Å of its measured place.", "The measured optical gap is 3.7 eV, at an unstated temperature, by diffuse reflectance, on a powder, taken here to be of the form with space group Pmn2_1 (Nekouei et al., Chemical Engineering Journal, 2022).", "Measured: density 6.25 g/cm³ (X-ray density).", "Measured: volume 9.80 Å³/atom (diffraction)."], "structure": {"cell": {"a": 3.294, "b": 4.604, "c": 5.294}, "sites": [["In", "2a", 0, 0.2261, 0], ["O", "2a", 0, 0.0217, 0.3614], ["O", "2a", 0, 0.4842, 0.6377], ["H", "2a", 0, 0.3065, 0.5227]], "relaxed_in": "r²SCAN", "before_relaxation": {"source": "a measured one from the Crystallography Open Database", "space_group": "Pmn2_1", "cell": {"a": 3.27, "b": 4.56, "c": 5.26}, "sites": [["In", "2a", 0, 0.2356, 0], ["O", "2a", 0, 0.022, 0.362], ["O", "2a", 0, 0.482, 0.636], ["H", "2a", 0, 0.287, 0.52]]}}, "notes_on_the_results": {"notes": ["Through its 6 O, In shares edges with 2 In, and corners with 8 In (In–O–In 123 to 126°).", "Another structure of this formula, one built by analogy with a form of GaO₂H, in space group Pnma, lies 1 meV per atom above the crystal, which counts as a tie, and its volume is about 5% larger.", "The relaxed crystal is itself among the listed phases, one from the Materials Project, and the Materials Project or the COD lists a sample in its space group.", "No moments survive from a start with parallel spins.", "The band gap is direct, at Γ."]}, "run_times": {"relaxation_and_ground_state": ["r²SCAN single point, 2 runs (8 atoms): 7 s (120 k-points, spin-polarised) and 7 s (480 k-points) on 4 vCPUs (AMD EPYC).", "r²SCAN relaxation (8 atoms, 120 k-points, 6 steps): 6 s on 4 vCPUs (AMD EPYC).", "r²SCAN single point with band energies, 2 runs (8 atoms, 120 k-points): 5 s (bands at 4 k-points) and 8 s (bands at 145 k-points) on 4 vCPUs (AMD EPYC).", "Together these used 2.2 vCPU-minutes."]}}